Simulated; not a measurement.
{"material": "amorphous SiO₂/largely crystalline HfO₂ with an oxide layer of 75% Tm and 25% In", "family": "dipole layers between amorphous silica and largely crystalline hafnia", "design": {"dopant": "Tm", "codopant": "In", "share": 25}, "added_cations_1e14_per_cm2": {"In": 1.81, "Tm": 5.44}, "method": "Learned potentials made this structure. NEP89 quenched the two films, and PET-MAD relaxed them, and then, with every mass set to 25 u, melted the middle of the stack at 5000 K, held it at 3200 K for 4.5 ps, cooled it to 1400 K in 9 ps and then to 100 K, and relaxed it. r²SCAN in our DFT code at 500 eV (PAW, Γ point, dipole correction) then relaxed it for up to 12 steps, towards 0.12 eV/Å. Atoms tagged 0 stayed where the potentials put them, and those tagged 2 moved as one body. The undoped stacks' and crystalline oxides' values were calculated beforehand in our DFT code, with the same PAW files. A threshold shift is the vacuum step of a blank, which is the same stack with a layer of HfO₂, less this stack's. The learned potential is poor for open 4f shells, so it melted Lu in place of Tm, and only the DFT relaxation tells the two apart. There Tm is trivalent, with its 4f electrons held in the core, so their levels are left out of the gap.", "check_against_measurements": "This method missed its check: for six elements, differences between mean shifts were 0.32 V off, where 0.25 was allowed and predicting no change gives 0.44. That supports a large change's direction, and not its size. The other quantities are unchecked. No measured shift was compared for In. No measured shift was compared for Tm.", "limits": "There is no silicon channel, gate metal or fixed charge, and the layer was put at the interface by hand. The potentials have no explicit long-range electrostatics. PET-MAD's energies favour large dipoles more than r²SCAN's do, so it probably exaggerates differences between layers. The slab's free faces can set its gap. The melt's height is fixed by an assumed volume for each oxide, which the added thickness mostly repeats.", "note": "This is one small glass. Its step scatters from glass to glass by 0.6 to 1.2 V, depending on the layer, so only the mean of many is a prediction. A state's shares are as our DFT code divides it among the atoms, and another division would give other shares.", "caution": "Some of these results are doubtful; see the notes after them.", "zero_of_the_shifts": "The blank only adds HfO₂ to HfO₂, which should shift nothing, yet its vacuum step lies 0.26 ± 0.05 V from that of the stack with no layer, for an unknown cause. So the zero of these shifts is unsure by about that much, and those from the blank were mostly more negative than the measured ones. This layer's mean shift is negative from the blank and positive from the stack with no layer, so the calculation doesn't show which way it moves a threshold.", "threshold_shift_of_all_cells_V": {"mean": -0.171, "standard_error": 0.075, "cells": 128, "mean_from_the_stack_with_no_layer": 0.094}, "r2SCAN": {"vacuum_step_hafnia_less_silica_eV": -1.909, "slab_gap_eV": 3.774, "highest_filled_state_shares": {"O": 0.96, "Si": 0.02, "Hf": 0.01, "Tm": 0.01, "In": 0.0}, "lowest_empty_state_shares": {"O": 0.57, "Si": 0.03, "Hf": 0.04, "Tm": 0.07, "In": 0.29}, "threshold_shift_V": 0.207, "largest_force_left_eV_per_angstrom": 0.114, "dopants": {"In": {"effective_coordination_number": 4.35, "oxygen_bond_angstrom": 2.107, "share_of_its_oxygens_on_Si": 0.44, "share_of_its_oxygens_on_Hf": 0.22}, "Tm": {"effective_coordination_number": 4.81, "oxygen_bond_angstrom": 2.201, "share_of_its_oxygens_on_Si": 0.52, "share_of_its_oxygens_on_Hf": 0.48}}, "Si_O_Si_bridges": 35, "oxygens_on_one_Si": 26, "O_O_bonds": 0}, "structure_from_the_learned_potentials": {"cell_angstrom": [10.5, 10.5, 29.0], "elements": "O O O O O Si Si Si Si O Si Si O O O O O O O O Si Si O O Si Si O O O O Si O O Si Si O O Si O O Si Si Si Si O Si O O O O O O Si Si O O O Si O O O O O Si O O O O O Si O O Hf O Hf Hf Hf Hf O O O O O O O O O O O Hf O O O O O O O O O O O O O O Hf Hf Hf O O O O O Hf Hf Hf O O O O O Hf Hf Hf Hf Hf Hf O Hf O Hf Hf O O O O O Hf Hf O O Hf O O O O O O O Tm Tm O In Tm O O O Tm In Tm Tm O O O O", "tags": "01101001111001001110010101100011110000111111101110000111000000000011100122111121112121122122212112121221121221212121121212212222112211112122211211111111111111111111", "positions_angstrom": [[1.5, 6.109, 8.607], [6.976, 5.829, 13.063], [6.474, 3.411, 16.11], [9.453, 1.032, 5.281], [8.961, 4.118, 12.852], [4.208, 8.184, 6.286], [9.647, 2.476, 6.075], [8.454, 5.398, 13.663], [3.207, 6.24, 11.377], [3.972, 6.767, 16.784], [7.377, 4.358, 9.607], [3.072, 6.487, 8.474], [7.533, 4.379, 7.977], [6.162, 3.348, 10.083], [8.498, 3.562, 5.662], [2.8, 2.696, 7.6], [2.252, 1.519, 9.899], [8.249, 9.503, 11.845], [4.534, 6.384, 12.289], [9.347, 2.106, 7.639], [7.524, 4.675, 6.39], [9.285, 3.071, 11.673], [7.769, 8.031, 7.719], [8.866, 1.491, 12.126], [6.704, 9.218, 7.749], [0.363, 7.264, 8.94], [9.095, 6.462, 19.264], [3.265, 4.152, 5.515], [8.193, 6.123, 6.006], [9.105, 8.671, 5.479], [8.075, 3.72, 16.175], [6.521, 2.41, 12.766], [9.238, 0.446, 9.769], [5.819, 2.334, 11.284], [9.963, 10.041, 5.792], [0.976, 9.902, 5.272], [5.645, 8.907, 6.564], [2.952, 1.328, 8.464], [6.038, 0.759, 10.826], [3.863, 9.693, 10.799], [5.435, 6.133, 13.577], [2.396, 6.972, 16.744], [9.354, 0.109, 11.331], [3.17, 1.641, 16.809], [0.344, 2.943, 11.503], [2.338, 2.895, 6.043], [4.232, 1.124, 17.903], [3.719, 6.724, 9.925], [7.201, 5.81, 10.228], [3.351, 7.867, 7.639], [0.69, 3.065, 5.911], [9.98, 10.101, 7.414], [4.397, 5.188, 6.154], [5.044, 10.312, 9.907], [5.959, 9.162, 9.214], [2.383, 2.256, 13.331], [5.934, 4.643, 5.95], [2.359, 10.478, 5.888], [3.961, 5.355, 7.722], [3.424, 9.337, 5.466], [2.252, 0.192, 7.52], [2.692, 1.472, 5.293], [4.458, 0.77, 8.728], [8.807, 7.499, 6.612], [10.143, 7.243, 7.476], [4.354, 6.725, 5.539], [9.814, 6.956, 10.114], [8.646, 3.549, 10.281], [4.293, 2.568, 11.734], [9.003, 0.622, 8.196], [7.481, 0.161, 7.766], [2.069, 7.268, 11.874], [4.0, 5.017, 23.299], [5.15, 3.266, 23.723], [8.057, 8.328, 19.673], [2.603, 5.159, 19.472], [4.985, 4.652, 16.51], [2.275, 2.86, 11.391], [10.4, 3.276, 23.727], [1.313, 6.874, 19.99], [9.522, 7.615, 16.31], [1.686, 3.418, 20.003], [2.708, 3.274, 23.674], [8.903, 2.459, 15.618], [5.47, 5.017, 21.91], [5.129, 0.334, 13.757], [9.734, 8.905, 18.856], [5.469, 8.519, 21.907], [10.396, 10.275, 23.722], [5.309, 6.956, 18.576], [7.954, 10.273, 23.673], [7.996, 8.523, 21.716], [5.471, 1.52, 21.905], [4.303, 4.768, 18.444], [2.705, 10.27, 23.67], [3.027, 0.571, 15.571], [1.872, 8.25, 17.705], [2.749, 1.526, 21.715], [9.71, 0.988, 18.468], [2.747, 8.524, 21.71], [5.556, 7.546, 14.376], [5.147, 10.269, 23.72], [5.144, 6.767, 23.722], [9.609, 2.99, 19.933], [5.67, 10.291, 17.995], [1.335, 10.275, 22.197], [0.879, 1.662, 19.311], [7.998, 5.021, 21.718], [10.396, 6.772, 23.723], [4.46, 8.914, 18.943], [7.953, 6.776, 23.673], [3.765, 6.779, 19.868], [6.588, 3.27, 22.198], [8.046, 1.541, 19.522], [1.338, 3.276, 22.199], [0.06, 10.192, 15.131], [6.671, 6.75, 20.066], [8.0, 1.525, 21.716], [7.028, 10.244, 20.01], [7.957, 3.273, 23.674], [10.443, 7.283, 18.055], [3.997, 8.518, 23.296], [9.248, 8.522, 23.301], [8.459, 4.549, 19.627], [6.584, 6.769, 22.198], [9.251, 5.022, 23.302], [2.703, 6.774, 23.666], [4.003, 1.519, 23.298], [6.95, 3.232, 19.987], [2.01, 9.124, 11.213], [6.586, 10.271, 22.197], [0.219, 8.524, 21.911], [7.241, 1.027, 17.73], [5.426, 9.42, 16.283], [7.863, 9.823, 14.947], [1.871, 7.282, 15.275], [9.251, 1.524, 23.302], [2.619, 8.558, 19.637], [0.221, 1.528, 21.911], [2.748, 5.019, 21.713], [1.333, 6.773, 22.194], [3.734, 2.993, 16.061], [1.571, 10.331, 20.008], [0.219, 5.023, 21.909], [2.643, 4.753, 11.314], [6.347, 6.082, 17.027], [4.842, 4.888, 14.436], [0.338, 10.225, 11.83], [8.224, 7.248, 11.273], [9.023, 0.567, 16.376], [1.182, 8.575, 9.479], [7.137, 0.338, 13.263], [4.507, 2.392, 13.963], [2.298, 9.414, 13.341], [9.268, 6.775, 13.302], [8.372, 5.065, 15.229], [0.118, 8.137, 14.518], [1.443, 0.654, 14.075], [4.079, 9.255, 14.624], [7.107, 7.975, 15.91], [1.615, 5.774, 17.602], [6.91, 8.431, 18.044], [1.747, 1.858, 17.565], [8.472, 4.128, 17.693]]}, "structure_after_r2SCAN": {"cell_angstrom": [10.5, 10.5, 29.0], "elements": "O O O O O Si Si Si Si O Si Si O O O O O O O O Si Si O O Si Si O O O O Si O O Si Si O O Si O O Si Si Si Si O Si O O O O O O Si Si O O O Si O O O O O Si O O O O O Si O O Hf O Hf Hf Hf Hf O O O O O O O O O O O Hf O O O O O O O O O O O O O O Hf Hf Hf O O O O O Hf Hf Hf O O O O O Hf Hf Hf Hf Hf Hf O Hf O Hf Hf O O O O O Hf Hf O O Hf O O O O O O O Tm Tm O In Tm O O O Tm In Tm Tm O O O O", "tags": "01101001111001001110010101100011110000111111101110000111000000000011100122111121112121122122212112121221121221212121121212212222112211112122211211111111111111111111", "positions_angstrom": [[1.5, 6.109, 8.607], [6.868, 5.678, 12.98], [6.372, 3.326, 15.896], [9.453, 1.032, 5.281], [8.989, 4.09, 12.782], [4.208, 8.184, 6.286], [9.647, 2.476, 6.075], [8.372, 5.336, 13.566], [3.071, 6.237, 11.361], [3.927, 6.694, 16.649], [7.314, 4.313, 9.58], [3.072, 6.487, 8.474], [7.533, 4.379, 7.977], [6.068, 3.326, 9.996], [8.498, 3.562, 5.662], [2.8, 2.696, 7.6], [2.248, 1.479, 9.902], [8.154, 9.479, 11.783], [4.391, 6.346, 12.277], [9.347, 2.106, 7.639], [7.524, 4.675, 6.39], [9.236, 3.001, 11.629], [7.769, 8.031, 7.719], [8.808, 1.434, 12.125], [6.704, 9.218, 7.749], [0.356, 7.256, 8.934], [9.048, 6.416, 19.016], [3.265, 4.152, 5.515], [8.193, 6.123, 6.006], [9.105, 8.671, 5.479], [7.98, 3.599, 16.002], [6.477, 2.473, 12.704], [9.234, 0.451, 9.764], [5.758, 2.355, 11.241], [9.963, 10.041, 5.792], [0.976, 9.902, 5.272], [5.645, 8.907, 6.564], [2.952, 1.328, 8.464], [5.999, 0.773, 10.824], [3.868, 9.66, 10.793], [5.356, 6.072, 13.505], [2.352, 6.892, 16.576], [9.287, 0.057, 11.311], [3.12, 1.6, 16.739], [0.281, 2.792, 11.416], [2.338, 2.895, 6.043], [4.187, 1.094, 17.831], [3.664, 6.724, 9.943], [7.132, 5.761, 10.193], [3.351, 7.867, 7.639], [0.69, 3.065, 5.911], [9.98, 10.101, 7.414], [4.397, 5.188, 6.154], [5.036, 10.306, 9.902], [5.968, 9.157, 9.219], [2.342, 2.266, 13.298], [5.934, 4.643, 5.95], [2.359, 10.478, 5.888], [3.961, 5.355, 7.722], [3.424, 9.337, 5.466], [2.252, 0.192, 7.52], [2.692, 1.472, 5.293], [4.458, 0.77, 8.728], [8.807, 7.499, 6.612], [10.143, 7.243, 7.476], [4.354, 6.725, 5.539], [9.777, 6.96, 10.087], [8.55, 3.466, 10.261], [4.237, 2.616, 11.689], [9.003, 0.622, 8.196], [7.481, 0.161, 7.766], [1.948, 7.294, 11.854], [3.952, 4.987, 23.124], [5.102, 3.236, 23.548], [8.04, 8.285, 19.492], [2.547, 5.127, 19.322], [4.935, 4.605, 16.427], [2.217, 2.859, 11.369], [10.352, 3.245, 23.552], [1.258, 6.84, 19.827], [9.489, 7.588, 16.068], [1.625, 3.39, 19.851], [2.66, 3.243, 23.499], [8.803, 2.343, 15.43], [5.422, 4.987, 21.734], [5.1, 0.362, 13.686], [9.683, 8.862, 18.613], [5.421, 8.488, 21.732], [10.348, 10.244, 23.547], [5.257, 6.931, 18.432], [7.906, 10.243, 23.498], [7.948, 8.492, 21.54], [5.423, 1.49, 21.73], [4.257, 4.729, 18.345], [2.657, 10.24, 23.495], [3.016, 0.526, 15.503], [1.836, 8.185, 17.522], [2.701, 1.495, 21.54], [9.643, 0.951, 18.382], [2.699, 8.494, 21.535], [5.553, 7.496, 14.261], [5.099, 10.239, 23.545], [5.096, 6.737, 23.547], [9.54, 3.003, 19.783], [5.617, 10.242, 17.863], [1.287, 10.245, 22.022], [0.811, 1.63, 19.204], [7.95, 4.991, 21.543], [10.348, 6.741, 23.548], [4.402, 8.873, 18.796], [7.905, 6.746, 23.498], [3.706, 6.752, 19.715], [6.54, 3.239, 22.023], [7.96, 1.533, 19.35], [1.29, 3.246, 22.024], [0.042, 10.11, 15.036], [6.646, 6.713, 19.902], [7.952, 1.494, 21.542], [6.974, 10.208, 19.841], [7.909, 3.243, 23.499], [10.383, 7.242, 17.8], [3.95, 8.488, 23.121], [9.2, 8.492, 23.126], [8.368, 4.526, 19.444], [6.536, 6.739, 22.023], [9.203, 4.991, 23.127], [2.656, 6.744, 23.491], [3.955, 1.489, 23.123], [6.866, 3.212, 19.838], [1.981, 9.153, 11.163], [6.538, 10.24, 22.022], [0.171, 8.494, 21.736], [7.194, 0.97, 17.561], [5.384, 9.351, 16.17], [7.813, 9.794, 14.86], [1.822, 7.183, 15.107], [9.204, 1.494, 23.127], [2.554, 8.516, 19.464], [0.173, 1.498, 21.736], [2.701, 4.989, 21.538], [1.285, 6.743, 22.019], [3.653, 2.969, 16.012], [1.505, 10.283, 19.852], [0.171, 4.993, 21.734], [2.456, 4.774, 11.285], [6.309, 6.023, 16.91], [4.73, 4.854, 14.374], [0.242, 10.102, 11.828], [8.124, 7.248, 11.183], [9.012, 0.473, 16.285], [1.156, 8.58, 9.453], [7.102, 0.389, 13.235], [4.49, 2.431, 13.93], [2.24, 9.424, 13.284], [9.125, 6.749, 13.212], [8.312, 4.986, 15.131], [0.159, 8.109, 14.235], [1.404, 0.672, 14.062], [4.079, 9.245, 14.502], [7.121, 7.915, 15.762], [1.556, 5.713, 17.441], [6.878, 8.387, 17.893], [1.671, 1.787, 17.45], [8.344, 3.955, 17.544]]}, "notes_on_the_results": {"known_limit": "Where our DFT code holds a lanthanide's 4f shell in the core, it uses pslibrary's PAW files with an added f projector. That projector was set by agreement with VASP, so a repeat in VASP isn't wholly independent. "}, "run_times": ["melt and quench of 2 cells with the learned potential PET-MAD, 64 runs (164 atoms): 2,062 to 6,628 s each on 4 vCPUs (AMD EPYC, Intel Xeon).", "r²SCAN relaxation in our DFT code, 128 runs (164 atoms): 166 to 1,168 s each on 16 vCPUs (AMD EPYC, Intel Xeon).", "HSE06 single point in our DFT code, 4 runs (164 atoms): 522 to 1,091 s each on 16 vCPUs (AMD EPYC, Intel Xeon)."]}